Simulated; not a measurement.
{"material": "amorphous Sb₃₁As₁₃Se₅₆", "nominal_atomic_percent": {"As": 13.0, "Sb": 31.0, "Se": 56.0}, "how_its_cells_were_made": "A learned potential (a NEP) cooled 6 melts of about 100 atoms (starting temperature 1200 K) at 0.7 K/ps, under 0.3 GPa, and another, PET-MAD, annealed them. VASP, in r²SCAN+rVV10 without spin, then relaxed each glass's atoms and volume at 0 K. The melts were cooled under a load, which was chosen to bring six trial glasses near their measured densities. So fast a quench leaves more disorder than a real glass has, and the composition may really crystallise or unmix.", "cell": "Number 2 of 6. One cell's values scatter about the glass's.", "atoms_in_the_cell": {"As": 13, "Sb": 31, "Se": 56}, "structure": {"method": "A learned potential's quench, last relaxed in r²SCAN+rVV10 by our DFT code.", "cubic_cell_side_angstrom": 14.329, "positions_angstrom": {"As": [[11.87, 9.98, 3.65], [12.38, 1.62, 10.38], [13.64, 11.76, 9.81], [11.55, 1.29, 12.71], [2.56, 0.63, 5.31], [3.2, 3.63, 3.93], [10.3, 6.76, 4.3], [1.08, 9.25, 12.93], [0.05, 0.54, 5.28], [2.39, 1.2, 7.73], [4.34, 3.95, 9.18], [9.0, 4.82, 5.08], [6.89, 12.76, 6.54]], "Sb": [[8.71, 12.89, 2.82], [7.65, 2.65, 12.52], [12.15, 3.99, 7.44], [8.84, 4.1, 1.22], [12.11, 3.14, 3.41], [8.59, 6.75, 12.59], [13.96, 12.71, 1.05], [7.6, 5.88, 9.09], [10.17, 11.64, 10.14], [4.99, 2.99, 0.85], [12.57, 6.6, 1.44], [1.93, 1.03, 14.24], [4.92, 12.85, 12.36], [0.88, 4.27, 10.65], [5.97, 0.27, 4.74], [1.44, 7.86, 7.54], [2.03, 6.81, 2.57], [5.72, 1.49, 9.18], [6.98, 10.25, 0.54], [8.58, 2.21, 6.72], [10.22, 12.56, 5.32], [5.31, 9.5, 4.7], [9.75, 12.75, 13.69], [4.59, 12.81, 8.22], [2.74, 10.22, 10.32], [2.77, 10.64, 1.73], [6.86, 9.67, 10.35], [12.43, 9.23, 7.35], [13.74, 7.39, 11.89], [3.05, 7.37, 12.89], [6.48, 5.91, 5.55]], "Se": [[0.04, 2.9, 4.75], [10.51, 14.14, 1.42], [12.22, 10.02, 10.7], [2.26, 4.14, 1.8], [2.37, 3.63, 7.79], [9.9, 4.12, 13.13], [9.98, 5.51, 7.18], [8.39, 1.14, 4.31], [6.51, 7.53, 3.51], [9.3, 0.58, 11.94], [7.91, 2.8, 9.64], [4.49, 9.72, 12.25], [3.01, 12.71, 6.04], [11.72, 7.57, 13.47], [0.37, 1.76, 11.15], [8.5, 9.68, 12.41], [7.39, 1.75, 0.74], [8.85, 10.22, 8.52], [14.1, 0.95, 1.38], [3.38, 3.94, 11.35], [10.0, 6.89, 1.9], [11.79, 3.93, 10.1], [12.57, 12.26, 4.22], [11.1, 1.69, 6.79], [2.86, 12.94, 10.32], [6.67, 12.33, 10.47], [4.34, 10.2, 8.22], [10.03, 9.95, 5.25], [13.42, 8.71, 4.95], [9.73, 6.85, 10.18], [2.71, 9.25, 4.01], [3.99, 7.57, 0.99], [9.37, 10.59, 1.54], [0.04, 0.69, 7.71], [12.69, 4.01, 1.03], [3.08, 5.92, 4.79], [12.31, 13.34, 12.57], [5.37, 2.08, 6.48], [5.71, 11.26, 2.9], [5.58, 3.52, 3.32], [13.45, 6.94, 8.19], [12.4, 5.55, 4.44], [6.99, 7.79, 7.25], [0.5, 9.39, 0.92], [0.69, 5.41, 13.11], [1.59, 12.83, 13.58], [0.41, 10.51, 7.88], [6.88, 5.52, 0.51], [6.33, 6.34, 11.37], [5.25, 1.07, 12.0], [3.84, 0.68, 1.6], [6.89, 12.81, 0.03], [11.91, 12.57, 8.35], [1.3, 12.32, 3.06], [8.1, 14.14, 7.96], [2.69, 7.27, 9.62]]}}, "density": {"method": "The volume that VASP's r²SCAN+rVV10 gave after the learned potential's quench.", "known_error": "It was about 4% under the measured density in 32 chalcogenide glasses and films.", "g_per_cm3": 5.18}, "thermal_conductivity": {"method": "Calculated by the harmonic theory of Allen and Feldman, in r²SCAN+rVV10 without spin, by our plane-wave PAW DFT code. That relaxed the cell's atoms again at its volume, to 0.003 eV/Å, and found its force constants by perturbation theory, at 300 eV and Γ. They were interpolated to 4×4×4 wavevectors. The long-ranged forces of the Born charges are left out in this cell, where the filled and empty levels at that k-point, which may be a defect's, lie within 0.5 eV, and the levels there are smeared by 0.05 eV. A mode's diffusivity sums its couplings to the others by the heat flux, and we gave that sum's delta function a Gaussian's standard deviation of 0.35 meV, which is four spacings of the lower half of the modes. The modes have Bose–Einstein statistics, and the structure is frozen at every temperature. Anharmonicity, the long free paths of sound waves, any electrons' heat and a film's interfaces are left out.", "known_error": "It usually reads low, and it failed its check on changes. For about 35 chalcogenide glasses and films at room temperature, it gave a median of about 0.75 of the measured value, and 0.6 to 1.15 for eight in ten. Most bulk selenides read about 0.7, as did Ge₂Sb₂Te₅, the best-measured film, while one laboratory's films and two Te-rich glasses mostly read high. It followed the changes among bulk Ge–Ga–Se glasses, but among like tellurides it did worse than assuming none. Other temperatures are unchecked, and many such glasses soften or crystallise below 600 K.", "at_300_k_w_per_m_k": 0.162, "along_x_y_and_z_at_300_k_w_per_m_k": [0.153, 0.159, 0.175], "by_temperature_w_per_m_k": {"100 K": 0.148, "150 K": 0.156, "200 K": 0.16, "250 K": 0.161, "300 K": 0.162, "400 K": 0.163, "500 K": 0.164, "600 K": 0.164}}, "run_times": ["r²SCAN+rVV10 relaxation, perturbation theory and Allen–Feldman sums in our DFT code (100 atoms): 896 s on 16 vCPUs (AMD EPYC)."]}